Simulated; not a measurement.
{"formula": "Bi5Al3Br12", "space_group": "R-3c", "property": "relaxed structure and formation energy", "method": {"name": "r²SCAN+rVV10", "program": "dft"}, "notes": ["The values with spin–orbit coupling rest on a further run, with no atom moved. All the others leave it out.", "The hull is built from a list of measured and predicted phases of these elements, in the same method. Most of those were relaxed by a learned potential and then loosely by DFT, which in a few left the potential's cell as it was.", "Without spin–orbit coupling, which lowers free atoms of Tl, Pb, Bi and Po, the cohesive energy is too high.", "A label such as Bi1 counts that element's sites, in the structure's order.", "Our list of phases has no other structure of this formula, so none was compared.", "Without spin–orbit coupling, the gap in r²SCAN+rVV10 of a compound of Pb, Bi or Po can be far wider than the real one, as it is in PbTe and Bi₂Te₃.", "With spin–orbit coupling a gap in r²SCAN+rVV10 is usually too narrow, so it needn't be nearer the real one than the gap without."], "caution": "Some of these results are doubtful; see the notes after them.", "values": {"formation_energy_eV_per_atom": -0.9, "energy_above_hull_meV_per_atom": 14, "cohesive_energy_eV_per_atom": 2.99, "band_gap_eV": 1.83, "gap_is_direct": true, "least_direct_gap_eV": 1.83, "density_g_per_cm3": 5.17, "volume_Å3_per_atom": 33.5, "magnetic_order": "none", "formation_energy_with_spin_orbit_eV_per_atom": -0.906, "band_gap_with_spin_orbit_eV": 1.47, "least_direct_gap_with_spin_orbit_eV": 1.47, "dimensions_of_bonding": 3, "is_polar": false, "nearest_neighbours_Å": {"Al–Br": 2.3, "Bi–Bi": 3.04}, "neighbours": {"Bi1": "3 Bi at 3.04 Å and 3 Br at 3.42 Å [3 more Br at 3.89 Å]", "Bi2": "4 Bi (2 at 3.04 and 2 at 3.26 Å) and 2 Br at 3.55 Å [2 more Br at 3.70 Å]", "Al": "4 Br (2 at 2.30 and 2 at 2.32 Å) [AlBr₄ tetrahedron, angles 106 to 115°]", "Br1": "1 Al at 2.30 Å", "Br2": "1 Al at 2.32 Å and 2 Bi at 3.42 and 3.55 Å"}, "lowest_mixture_of_other_formulas": [{"formula": "Bi4AlBr4", "space_group": "Pna2_1", "share_of_atoms": 0.491, "formation_energy_eV_per_atom": -0.681, "structure_is_by_analogy": true}, {"formula": "AlBr3", "space_group": "C2/m", "share_of_atoms": 0.382, "formation_energy_eV_per_atom": -1.246, "structure_is_by_analogy": true}, {"formula": "BiBr3", "space_group": "C2/m", "share_of_atoms": 0.127, "formation_energy_eV_per_atom": -0.814, "structure_is_from": "the Materials Project"}], "energy_above_that_mixture_meV_per_atom": 14}, "structure": {"cell": {"a": 12.253, "c": 30.923}, "sites": [["Bi", "12c", 0, 0, 0.173], ["Bi", "18e", 0.1536, 0, 0.25], ["Al", "18e", 0.5204, 0, 0.25], ["Br", "36f", 0.0097, 0.4178, 0.189], ["Br", "36f", 0.0541, 0.2153, 0.4066]], "relaxed_in": "r²SCAN+rVV10", "before_relaxation": {"source": "a calculated one from the Materials Project", "space_group": "R-3c", "cell": {"a": 12.434, "c": 31.282}, "sites": [["Bi", "12c", 0, 0, 0.1728], ["Bi", "18e", 0.1507, 0, 0.25], ["Al", "18e", 0.5148, 0, 0.25], ["Br", "36f", 0.0103, 0.4129, 0.1901], ["Br", "36f", 0.0458, 0.2103, 0.4062]]}}, "notes_on_the_results": {"notes": ["DFT reaches this structure both by itself and after a learned potential has taken the relaxation's first steps. No distortion of lower symmetry was looked for, except any that an order of spins or orbitals brings, so the crystal may be unstable against one.", "Through its 3 Br, Bi1 shares corners with 3 Bi (Bi–Br–Bi 125°) and 3 Al. Through its 2 Br, Bi2 shares corners with 2 Bi (Bi–Br–Bi 125°) and 2 Al. Through its 4 Br, Al shares corners with 4 Bi.", "The formation energy is relative to rhombohedral Bi, fcc Al and solid Br₂.", "The AlBr₃ in the mixture lies 26 meV per atom below a measured form, which is in space group P2_1/c (COD 1557154).", "The relaxed crystal is itself among the listed phases, one from the Materials Project, and the Materials Project or the COD lists a sample in its space group.", "No moments survive from a start with parallel spins.", "The band gap is direct, at the zone-boundary point k = (0, 0.5, 1). The valence bands are as high at a point near k = (0.3, 0, 0), to within 0.01 eV. Here k is in the reciprocal axes of the conventional cell.", "Its band edges weren't searched for again with spin–orbit coupling, so its gap with that may be too wide."], "on_the_method": {"known_error": "On compounds with a large volume per atom in our tests, it missed measured formation enthalpies by 0.06 eV per atom and volumes by 1.7% on average. Its competing phases and elements may have used any of our builds. Put on one zero, their energies agreed within 0.13 meV per atom in nine of ten, but about one magnetic run in fifty ended in another state."}}, "run_times": {"relaxation_and_ground_state": ["The learned potential PET-MAD, first guess at the structure, which DFT may not use (40 atoms): 17 s on 4 vCPUs (AMD EPYC).", "r²SCAN+rVV10 single point, 3 runs (40 atoms): from 35 s (9 k-points) to 67 s (2×2×2 k-mesh, spin-polarised) on 4 vCPUs (Intel Xeon), summing to 2.4 min.", "r²SCAN+rVV10 relaxation (40 atoms, 2×2×2 k-mesh, 8 steps): 6 s on one H100 GPU.", "r²SCAN+rVV10 relaxation, 2 runs (40 atoms): 12 s (3×3×3 k-mesh, 2 steps) and 13 s (9 k-points, 5 steps) on 16 vCPUs.", "r²SCAN+rVV10 single point with band energies, 2 runs (40 atoms, 2×2×2 k-mesh): 4 s (bands at 26 k-points) and 4 s (bands at 31 k-points) on one H100 GPU.", "r²SCAN+rVV10+SOC single point with band energies (40 atoms, 9 k-points, bands at 7 k-points): 4 s on one H100 GPU.", "Together these used 17 vCPU-minutes and 18 s of an H100."]}}